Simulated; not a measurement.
{"series": "the reactions of one O vacancy (at O184, a vacancy of O) in a stack of Al₂O₃ on cation-terminated In₀.₅Ga₀.₅As(001), by the reagent", "what_changes": "the reagent", "about": "These values are gathered from the members' own records, and the series may have further members that aren't given here. A pair of members is compared in the methods that have both. The methods disagree on it if two put it in opposite orders, each by more than any stated margin, and it's otherwise too close to tell if one is within that margin. Signs are counted likewise. A percentage is null where the mean size is within the margin. Agreement between methods doesn't show that they're right.", "quantities": [{"quantity": "the barrier from the start, in eV", "methods_and_checks": [{"for": ["H that leaves", "a proton that strips its H"], "about": "Plane-wave PAW DFT, with waves that fade out about a cutoff of 510 eV and end at 561, the one k-point (¼, ¼, ¼) and 0.01 eV of Gaussian smearing. A learned potential proposed each route, and r²SCAN and HSE06 each relaxed its ends and its elastic band, unless a member's note says otherwise. The other hybrids are single points on HSE06's path, and the other functionals on r²SCAN's. Each member has its own lowest route, so the partner atoms can differ, as well as what the series changes. A route has a start and an end. Each is this route's own local minimum, with the reactants or the products side by side, and their lowest form can lie well under it. Against 10 measured activation energies of H₂'s reaction with dangling bonds and of the H's loss, with zero-point terms, HSE06 was 0.35 eV off on average (16% of their size). That missed our marks, but beat predicting no change between like cases. The others' mean misses were: HISS 0.36 eV (17%), r²SCAN 0.39 eV (18%). At the Si and Ge of a channel, its barriers counted from H₂ in the gas were on average 0.33 eV too low (21%), and its energies to free an H atom 0.48 eV too high (18%). Some of the measured barriers count from H₂ dissolved in the oxide, which could move that first error by 0.1 eV (6%) either way. Those are all in Si, SiGe, SiC or SiO₂, and no other material's, passivant's or step's energy was checked. On Al₂O₃ on cation-terminated In₀.₅Ga₀.₅As(001): The disorder of so small a cell leaves a built-in field of about 0.5 V/nm in the film, in HSE06, which shifts its levels with depth."}, {"for": ["H₂"], "about": "Plane-wave PAW DFT, with waves that fade out about a cutoff of 510 eV and end at 561, the one k-point (¼, ¼, ¼) and 0.01 eV of Gaussian smearing. A learned potential proposed each route, and r²SCAN and HSE06 each relaxed its ends and its elastic band, unless a member's note says otherwise. The other hybrids are single points on HSE06's path, and the other functionals on r²SCAN's. Each member has its own lowest route, so the partner atoms can differ, as well as what the series changes. A route has a start and an end. Each is this route's own local minimum, with the reactants or the products side by side, and their lowest form can lie well under it. A site alone was relaxed once from the clean stack's structure, with no search for lower forms. Against 10 measured activation energies of H₂'s reaction with dangling bonds and of the H's loss, with zero-point terms, HSE06 was 0.35 eV off on average (16% of their size). That missed our marks, but beat predicting no change between like cases. The others' mean misses were: HISS 0.36 eV (17%), r²SCAN 0.39 eV (18%). At the Si and Ge of a channel, its barriers counted from H₂ in the gas were on average 0.33 eV too low (21%), and its energies to free an H atom 0.48 eV too high (18%). Some of the measured barriers count from H₂ dissolved in the oxide, which could move that first error by 0.1 eV (6%) either way. Those are all in Si, SiGe, SiC or SiO₂, and no other material's, passivant's or step's energy was checked. On Al₂O₃ on cation-terminated In₀.₅Ga₀.₅As(001): The disorder of so small a cell leaves a built-in field of about 0.5 V/nm in the film, in HSE06, which shifts its levels with depth."}], "members": [{"member": "H that leaves", "note": "The step is H in the O vacancy → the vacancy + H on a nearby anion, in a cell of charge +1. In r²SCAN another route's start, with the reactants placed otherwise, lies 1.23 eV under this one's, so the barrier from there is that much higher. In r²SCAN another route's end, with the products placed otherwise, lies 0.27 eV under this one's, so the barrier from there is that much higher. The two paths differ in whether In99–H263 changes, so some of the functionals' spread may come from that.", "HSE06": 0.65, "HISS": 0.72, "r²SCAN": 0.69}, {"member": "H₂", "note": "The step is the O vacancy + H₂ → 2 H on its cations.", "HSE06": 0.69, "HISS": 0.7, "r²SCAN": 0.66, "r²SCAN+rVV10": 0.69, "RPBE": 0.68}, {"member": "a proton that strips its H", "note": "The step is H in the O vacancy + H on a nearby anion → the vacancy + H₂, in a cell of charge +2.", "HSE06": 1.59, "HISS": 1.72, "r²SCAN": 1.5}], "agreement": {"margin": 0.05, "all methods": {"on_each_member's_sign": {"agree": 3, "disagree": 0}, "on_each_pair's_order": {"agree": 2, "disagree": 0, "too_close_to_tell": 1}}, "HISS against HSE06": {"on_each_member's_sign": {"agree": 3, "disagree": 0}, "on_each_pair's_order": {"agree": 2, "disagree": 0, "too_close_to_tell": 1}, "mean_difference": 0.07, "mean_absolute_difference_as_percent_of_the_mean_size": 7.2, "mean_absolute_difference_in_changes_between_members_as_percent_of_their_mean_size": 12.8}, "r²SCAN against HSE06": {"on_each_member's_sign": {"agree": 3, "disagree": 0}, "on_each_pair's_order": {"agree": 2, "disagree": 0, "too_close_to_tell": 1}, "mean_difference": -0.0267, "mean_absolute_difference_as_percent_of_the_mean_size": 5.5, "mean_absolute_difference_in_changes_between_members_as_percent_of_their_mean_size": 13.8}}}, {"quantity": "the reverse barrier, in eV", "methods_and_checks": [{"for": ["H that leaves", "a proton that strips its H"], "about": "Plane-wave PAW DFT, with waves that fade out about a cutoff of 510 eV and end at 561, the one k-point (¼, ¼, ¼) and 0.01 eV of Gaussian smearing. A learned potential proposed each route, and r²SCAN and HSE06 each relaxed its ends and its elastic band, unless a member's note says otherwise. The other hybrids are single points on HSE06's path, and the other functionals on r²SCAN's. Each member has its own lowest route, so the partner atoms can differ, as well as what the series changes. A route has a start and an end. Each is this route's own local minimum, with the reactants or the products side by side, and their lowest form can lie well under it. Against 10 measured activation energies of H₂'s reaction with dangling bonds and of the H's loss, with zero-point terms, HSE06 was 0.35 eV off on average (16% of their size). That missed our marks, but beat predicting no change between like cases. The others' mean misses were: HISS 0.36 eV (17%), r²SCAN 0.39 eV (18%). At the Si and Ge of a channel, its barriers counted from H₂ in the gas were on average 0.33 eV too low (21%), and its energies to free an H atom 0.48 eV too high (18%). Some of the measured barriers count from H₂ dissolved in the oxide, which could move that first error by 0.1 eV (6%) either way. Those are all in Si, SiGe, SiC or SiO₂, and no other material's, passivant's or step's energy was checked. On Al₂O₃ on cation-terminated In₀.₅Ga₀.₅As(001): The disorder of so small a cell leaves a built-in field of about 0.5 V/nm in the film, in HSE06, which shifts its levels with depth."}, {"for": ["H₂"], "about": "Plane-wave PAW DFT, with waves that fade out about a cutoff of 510 eV and end at 561, the one k-point (¼, ¼, ¼) and 0.01 eV of Gaussian smearing. A learned potential proposed each route, and r²SCAN and HSE06 each relaxed its ends and its elastic band, unless a member's note says otherwise. The other hybrids are single points on HSE06's path, and the other functionals on r²SCAN's. Each member has its own lowest route, so the partner atoms can differ, as well as what the series changes. A route has a start and an end. Each is this route's own local minimum, with the reactants or the products side by side, and their lowest form can lie well under it. A site alone was relaxed once from the clean stack's structure, with no search for lower forms. Against 10 measured activation energies of H₂'s reaction with dangling bonds and of the H's loss, with zero-point terms, HSE06 was 0.35 eV off on average (16% of their size). That missed our marks, but beat predicting no change between like cases. The others' mean misses were: HISS 0.36 eV (17%), r²SCAN 0.39 eV (18%). At the Si and Ge of a channel, its barriers counted from H₂ in the gas were on average 0.33 eV too low (21%), and its energies to free an H atom 0.48 eV too high (18%). Some of the measured barriers count from H₂ dissolved in the oxide, which could move that first error by 0.1 eV (6%) either way. Those are all in Si, SiGe, SiC or SiO₂, and no other material's, passivant's or step's energy was checked. On Al₂O₃ on cation-terminated In₀.₅Ga₀.₅As(001): The disorder of so small a cell leaves a built-in field of about 0.5 V/nm in the film, in HSE06, which shifts its levels with depth."}], "members": [{"member": "H that leaves", "note": "The step is H in the O vacancy → the vacancy + H on a nearby anion, in a cell of charge +1. In r²SCAN another route's start, with the reactants placed otherwise, lies 1.23 eV under this one's, so the barrier from there is that much higher. In r²SCAN another route's end, with the products placed otherwise, lies 0.27 eV under this one's, so the barrier from there is that much higher. The two paths differ in whether In99–H263 changes, so some of the functionals' spread may come from that.", "HSE06": 0.28, "HISS": 0.31, "r²SCAN": 0.23}, {"member": "H₂", "note": "The step is the O vacancy + H₂ → 2 H on its cations.", "HSE06": 1.8, "HISS": 2.08, "r²SCAN": 1.79, "r²SCAN+rVV10": 1.77, "RPBE": 1.42}, {"member": "a proton that strips its H", "note": "The step is H in the O vacancy + H on a nearby anion → the vacancy + H₂, in a cell of charge +2.", "HSE06": 0.95, "HISS": 0.96, "r²SCAN": 0.92}], "agreement": {"margin": 0.05, "all methods": {"on_each_member's_sign": {"agree": 3, "disagree": 0}, "on_each_pair's_order": {"agree": 3, "disagree": 0}}, "HISS against HSE06": {"on_each_member's_sign": {"agree": 3, "disagree": 0}, "on_each_pair's_order": {"agree": 3, "disagree": 0}, "mean_difference": 0.107, "mean_absolute_difference_as_percent_of_the_mean_size": 10.6, "mean_absolute_difference_in_changes_between_members_as_percent_of_their_mean_size": 17.8}, "r²SCAN against HSE06": {"on_each_member's_sign": {"agree": 3, "disagree": 0}, "on_each_pair's_order": {"agree": 3, "disagree": 0}, "mean_difference": -0.03, "mean_absolute_difference_as_percent_of_the_mean_size": 3.0, "mean_absolute_difference_in_changes_between_members_as_percent_of_their_mean_size": 2.6}}}, {"quantity": "the reaction energy, in eV", "methods_and_checks": [{"for": ["H that leaves", "a proton that strips its H"], "about": "Plane-wave PAW DFT, with waves that fade out about a cutoff of 510 eV and end at 561, the one k-point (¼, ¼, ¼) and 0.01 eV of Gaussian smearing. A learned potential proposed each route, and r²SCAN and HSE06 each relaxed its ends and its elastic band, unless a member's note says otherwise. The other hybrids are single points on HSE06's path, and the other functionals on r²SCAN's. Each member has its own lowest route, so the partner atoms can differ, as well as what the series changes. A route has a start and an end. Each is this route's own local minimum, with the reactants or the products side by side, and their lowest form can lie well under it. Against 10 measured activation energies of H₂'s reaction with dangling bonds and of the H's loss, with zero-point terms, HSE06 was 0.35 eV off on average (16% of their size). That missed our marks, but beat predicting no change between like cases. The others' mean misses were: HISS 0.36 eV (17%), r²SCAN 0.39 eV (18%). At the Si and Ge of a channel, its barriers counted from H₂ in the gas were on average 0.33 eV too low (21%), and its energies to free an H atom 0.48 eV too high (18%). Some of the measured barriers count from H₂ dissolved in the oxide, which could move that first error by 0.1 eV (6%) either way. Those are all in Si, SiGe, SiC or SiO₂, and no other material's, passivant's or step's energy was checked. On Al₂O₃ on cation-terminated In₀.₅Ga₀.₅As(001): The disorder of so small a cell leaves a built-in field of about 0.5 V/nm in the film, in HSE06, which shifts its levels with depth."}, {"for": ["H₂"], "about": "Plane-wave PAW DFT, with waves that fade out about a cutoff of 510 eV and end at 561, the one k-point (¼, ¼, ¼) and 0.01 eV of Gaussian smearing. A learned potential proposed each route, and r²SCAN and HSE06 each relaxed its ends and its elastic band, unless a member's note says otherwise. The other hybrids are single points on HSE06's path, and the other functionals on r²SCAN's. Each member has its own lowest route, so the partner atoms can differ, as well as what the series changes. A route has a start and an end. Each is this route's own local minimum, with the reactants or the products side by side, and their lowest form can lie well under it. A site alone was relaxed once from the clean stack's structure, with no search for lower forms. Against 10 measured activation energies of H₂'s reaction with dangling bonds and of the H's loss, with zero-point terms, HSE06 was 0.35 eV off on average (16% of their size). That missed our marks, but beat predicting no change between like cases. The others' mean misses were: HISS 0.36 eV (17%), r²SCAN 0.39 eV (18%). At the Si and Ge of a channel, its barriers counted from H₂ in the gas were on average 0.33 eV too low (21%), and its energies to free an H atom 0.48 eV too high (18%). Some of the measured barriers count from H₂ dissolved in the oxide, which could move that first error by 0.1 eV (6%) either way. Those are all in Si, SiGe, SiC or SiO₂, and no other material's, passivant's or step's energy was checked. On Al₂O₃ on cation-terminated In₀.₅Ga₀.₅As(001): The disorder of so small a cell leaves a built-in field of about 0.5 V/nm in the film, in HSE06, which shifts its levels with depth."}], "members": [{"member": "H that leaves", "note": "The step is H in the O vacancy → the vacancy + H on a nearby anion, in a cell of charge +1. In r²SCAN another route's start, with the reactants placed otherwise, lies 1.23 eV under this one's, so the barrier from there is that much higher. In r²SCAN another route's end, with the products placed otherwise, lies 0.27 eV under this one's, so the barrier from there is that much higher. The two paths differ in whether In99–H263 changes, so some of the functionals' spread may come from that.", "HSE06": 0.37, "HISS": 0.41, "r²SCAN": 0.46}, {"member": "H₂", "note": "The step is the O vacancy + H₂ → 2 H on its cations.", "HSE06": -1.11, "HISS": -1.38, "r²SCAN": -1.13, "r²SCAN+rVV10": -1.08, "RPBE": -0.74}, {"member": "a proton that strips its H", "note": "The step is H in the O vacancy + H on a nearby anion → the vacancy + H₂, in a cell of charge +2.", "HSE06": 0.65, "HISS": 0.75, "r²SCAN": 0.58}], "agreement": {"margin": 0.05, "all methods": {"on_each_member's_sign": {"agree": 3, "disagree": 0}, "on_each_pair's_order": {"agree": 3, "disagree": 0}}, "HISS against HSE06": {"on_each_member's_sign": {"agree": 3, "disagree": 0}, "on_each_pair's_order": {"agree": 3, "disagree": 0}, "mean_difference": -0.0433, "mean_absolute_difference_as_percent_of_the_mean_size": 19.2, "mean_absolute_difference_in_changes_between_members_as_percent_of_their_mean_size": 21.0}, "r²SCAN against HSE06": {"on_each_member's_sign": {"agree": 3, "disagree": 0}, "on_each_pair's_order": {"agree": 3, "disagree": 0}, "mean_difference": 0.0, "mean_absolute_difference_as_percent_of_the_mean_size": 8.5, "mean_absolute_difference_in_changes_between_members_as_percent_of_their_mean_size": 9.1}}}]}